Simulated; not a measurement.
{"formula": "KYbW2O8", "space_group": "C2/c", "property": "a calculation that gave no result", "of": "the optical frequencies, with the atoms that move in each", "method": {"name": "lattice dynamics at Γ, starting from the crystal as relaxed in BEEF-vdW", "program": "VASP 6.6.1", "in_general": "The harmonic frequencies at the zone centre of the primitive cell are calculated in the ground state's own method and magnetic order, for a metal or an insulator. They leave out the longitudinal shift, anharmonicity and the rest of the zone, so they can't show that a crystal is stable. Against 15 or more crystals' measurements, r²SCAN's and HSE06's highest frequency was typically 2 or 3% off, more if soft. Our DFT code gives the force constants, or VASP the forces on displaced atoms, from which our own scripts take them. The scripts impose the crystal's symmetry and the acoustic sum rule, and find the modes."}, "notes": ["Its times may leave out other runs that it had begun."], "structure": {"cell": {"a": 10.915, "b": 10.458, "c": 7.741, "beta": 131.37}, "sites": [["K", "4e", 0, 0.1989, 0.25], ["Yb", "4e", 0, 0.7739, 0.25], ["W", "8f", 0.1952, 0.5035, 0.7362], ["O", "8f", 0.0214, 0.3925, 0.9649], ["O", "8f", 0.1324, 0.0854, 0.6958], ["O", "8f", 0.1907, 0.4214, 0.4389], ["O", "8f", 0.219, 0.1524, 0.1226]], "relaxed_in": "BEEF-vdW", "starting_structure": "a calculated one from the Materials Project"}, "notes_on_the_results": {"notes": ["It was stopped before it finished."]}, "run_times": {"this_calculation": ["VASP, BEEF-vdW forces in one displaced cell for Γ phonons, unfinished (24 atoms, 288 k-points, spin-polarised): 4.0 h on 16 vCPUs (AMD EPYC)."]}}